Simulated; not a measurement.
{"material": "amorphous SiO₂/largely crystalline HfO₂ with an oxide layer of 50% Po and 50% Zr", "family": "dipole layers between amorphous silica and largely crystalline hafnia", "design": {"dopant": "Zr", "codopant": "Po", "share": 50}, "added_cations_1e14_per_cm2": {"Po": 3.63, "Zr": 3.63}, "method": "Learned potentials made this structure. NEP89 quenched the two films, and PET-MAD relaxed them, and then, with every mass set to 25 u, melted the middle of the stack at 5000 K, held it at 3200 K for 4.5 ps, cooled it to 1400 K in 9 ps and then to 100 K, and relaxed it. r²SCAN at 500 eV (PAW, Γ point, dipole correction) then relaxed it for up to 12 steps, towards 0.12 eV/Å. Atoms tagged 0 stayed where the potentials put them, and those tagged 2 moved as one body. The undoped stacks' and crystalline oxides' values were calculated beforehand in the DFT code, with the same PAW files. A threshold shift is the vacuum step of a blank, which is the same stack with a layer of HfO₂, less this stack's.", "check_against_measurements": "This method missed its check: for six elements, differences between mean shifts were 0.32 V off, where 0.25 was allowed and predicting no change gives 0.44. That supports a large change's direction, and not its size. The other quantities are unchecked. No measured shift was compared for Po. No measured shift was compared for Zr.", "limits": "There is no silicon channel, gate metal or fixed charge, and the layer was put at the interface by hand. The potentials have no explicit long-range electrostatics. PET-MAD's energies favour large dipoles more than r²SCAN's do, so it probably exaggerates differences between layers. The slab's free faces can set its gap. The melt's height is fixed by an assumed volume for each oxide, which the added thickness mostly repeats.", "note": "This is one small glass. Its step scatters from glass to glass by 0.6 to 1.2 V, depending on the layer, so only the mean of many is a prediction. A state's shares are as the DFT code divides it among the atoms, and another division would give other shares.", "zero_of_the_shifts": "The blank only adds HfO₂ to HfO₂, which should shift nothing, yet its vacuum step lies 0.26 ± 0.05 V from that of the stack with no layer, for an unknown cause. So the zero of these shifts is unsure by about that much, and those from the blank were mostly more negative than the measured ones.", "threshold_shift_of_all_cells_V": {"mean": -0.656, "standard_error": 0.065, "cells": 125, "mean_from_the_stack_with_no_layer": -0.385}, "r2SCAN": {"vacuum_step_hafnia_less_silica_eV": -1.086, "slab_gap_eV": 3.714, "highest_filled_state_shares": {"Si": 0.01, "O": 0.94, "Hf": 0.02, "Zr": 0.02, "Po": 0.01}, "lowest_empty_state_shares": {"Si": 0.01, "O": 0.45, "Hf": 0.05, "Zr": 0.05, "Po": 0.44}, "threshold_shift_V": -0.286, "largest_force_left_eV_per_angstrom": 0.754, "dopants": {"Po": {"effective_coordination_number": 3.4, "oxygen_bond_angstrom": 2.065, "share_of_its_oxygens_on_Si": 0.43, "share_of_its_oxygens_on_Hf": 0.21}, "Zr": {"effective_coordination_number": 5.51, "oxygen_bond_angstrom": 2.094, "share_of_its_oxygens_on_Si": 0.18, "share_of_its_oxygens_on_Hf": 0.64}}, "Si_O_Si_bridges": 43, "oxygens_on_one_Si": 10, "O_O_bonds": 0}, "structure_from_the_learned_potentials": {"cell_angstrom": [10.5, 10.5, 29.0], "elements": "Si Si Si O Si O Si O O O O Si Si Si Si O O Si O Si Si O O Si O Si O O Si O O Si O Si O Si Si O Si Si Si O O O O O O O O Si O O O O Si O O O O O O O O O O O O O O O O O O Hf Hf O O O O O O O O O Hf O O O O O O O O Hf O O O Hf O Hf O O Hf O Hf Hf Hf O O O Hf O O Hf Hf O O Hf O O Hf Hf O O O Hf Hf O O Hf Hf O Hf O O O O Hf Hf O O Hf O O Zr Po O O Zr Zr O Po Po O O Zr O O O O O Po O O O O O O", "tags": "101111000111011101011101101001101000010001110000010101001001000001010111211112112111222122212111221211221122222222112222112121111211212112121221111111111111111111111111", "positions_angstrom": [[1.12, 7.467, 13.962], [4.583, 10.281, 6.067], [4.513, 6.25, 10.469], [7.289, 0.28, 11.647], [10.306, 8.773, 11.791], [8.483, 3.84, 9.979], [7.96, 3.932, 8.453], [3.571, 0.845, 5.309], [2.392, 4.998, 7.571], [4.593, 0.456, 11.93], [5.696, 6.952, 9.591], [8.371, 6.471, 11.758], [2.43, 1.911, 5.826], [6.042, 1.154, 12.196], [4.873, 3.124, 10.363], [2.976, 0.724, 9.851], [4.439, 0.126, 7.67], [1.906, 0.885, 14.206], [9.932, 1.533, 7.325], [9.424, 3.778, 11.331], [8.777, 0.847, 11.3], [6.486, 0.939, 16.524], [4.771, 2.489, 8.848], [3.192, 1.14, 11.427], [4.951, 4.69, 10.291], [3.667, 1.329, 8.472], [3.108, 6.456, 9.669], [2.744, 3.464, 5.398], [8.448, 7.494, 6.624], [0.649, 10.494, 14.734], [4.094, 6.468, 12.01], [3.612, 7.319, 6.354], [9.165, 7.759, 12.346], [7.721, 10.218, 5.885], [0.664, 5.128, 5.705], [2.115, 6.365, 8.402], [6.062, 6.389, 8.092], [0.518, 3.892, 11.26], [2.249, 4.91, 5.946], [8.604, 1.15, 8.179], [9.87, 1.815, 5.721], [3.513, 2.751, 11.23], [0.001, 8.513, 10.211], [8.673, 6.598, 10.142], [9.361, 3.34, 5.384], [0.924, 1.578, 5.257], [7.606, 2.42, 7.994], [9.434, 7.773, 7.902], [8.337, 8.736, 5.583], [9.917, 7.277, 9.332], [4.711, 6.505, 7.232], [6.067, 2.516, 11.278], [7.852, 10.403, 7.498], [10.257, 7.642, 14.819], [9.651, 4.77, 6.128], [9.295, 4.494, 7.7], [0.646, 6.281, 9.052], [6.132, 10.405, 5.54], [3.072, 6.178, 5.298], [8.837, 5.004, 12.243], [4.128, 8.732, 5.768], [7.008, 7.414, 7.318], [8.808, 6.131, 5.793], [6.715, 4.896, 8.082], [2.352, 7.602, 7.364], [1.112, 8.529, 12.699], [8.712, 0.802, 5.142], [9.801, 10.301, 12.008], [2.51, 1.845, 7.453], [9.0, 0.839, 9.703], [6.836, 6.648, 12.251], [2.035, 0.988, 12.54], [8.544, 1.716, 23.785], [2.843, 7.092, 19.76], [8.089, 10.381, 19.808], [7.166, 8.454, 19.97], [7.094, 5.179, 19.76], [8.514, 3.466, 21.83], [1.693, 3.208, 17.92], [9.664, 3.377, 18.196], [0.86, 8.702, 23.858], [7.167, 1.781, 19.908], [4.708, 5.455, 16.309], [4.295, 3.472, 18.177], [4.669, 5.204, 22.314], [8.548, 8.708, 23.794], [8.511, 10.455, 21.838], [4.021, 0.541, 17.886], [5.788, 3.457, 22.018], [3.298, 1.708, 23.797], [8.517, 6.966, 21.829], [4.418, 1.686, 20.166], [0.544, 6.96, 22.029], [5.575, 5.104, 18.315], [1.494, 0.001, 18.159], [7.053, 6.891, 17.851], [3.3, 8.699, 23.785], [7.258, 6.957, 23.411], [6.838, 3.424, 17.887], [9.924, 5.212, 22.316], [9.824, 5.222, 16.252], [9.63, 5.166, 20.177], [7.253, 3.461, 23.411], [3.265, 6.937, 21.837], [8.381, 6.811, 19.689], [2.958, 0.027, 19.672], [9.924, 8.707, 22.327], [3.259, 10.461, 21.84], [3.26, 3.448, 21.831], [3.298, 5.195, 23.791], [9.925, 1.709, 22.323], [0.858, 1.71, 23.853], [0.855, 5.21, 23.849], [7.256, 10.459, 23.419], [5.753, 8.435, 18.489], [2.053, 5.328, 16.564], [0.536, 3.459, 22.032], [2.009, 10.455, 23.428], [6.109, 8.705, 23.842], [0.538, 10.457, 22.045], [8.316, 3.497, 19.693], [3.27, 6.965, 16.484], [6.103, 5.208, 23.84], [9.486, 0.128, 18.437], [8.545, 5.216, 23.781], [0.449, 4.986, 17.856], [5.677, 1.773, 18.511], [9.675, 1.83, 20.273], [9.36, 8.938, 16.699], [2.008, 6.951, 23.421], [0.271, 8.878, 18.442], [1.853, 5.317, 19.532], [4.668, 1.709, 22.32], [1.918, 7.626, 17.863], [6.106, 1.714, 23.844], [1.867, 1.749, 20.041], [3.289, 4.458, 13.983], [4.676, 8.703, 22.318], [2.96, 3.542, 19.693], [5.784, 10.458, 22.034], [4.363, 8.807, 20.031], [2.008, 3.455, 23.419], [5.79, 6.954, 22.02], [4.77, 8.673, 16.568], [3.121, 3.67, 15.838], [9.193, 9.972, 14.921], [1.001, 5.982, 13.286], [6.241, 1.32, 13.796], [8.789, 6.843, 16.138], [4.602, 0.139, 16.023], [8.812, 1.46, 15.393], [6.959, 2.534, 15.386], [6.088, 6.704, 14.195], [2.481, 7.632, 14.803], [6.415, 10.316, 18.605], [0.369, 1.702, 18.626], [1.899, 2.309, 14.967], [1.778, 8.801, 20.049], [3.226, 0.07, 14.672], [4.353, 6.856, 18.399], [7.339, 8.11, 14.961], [2.335, 4.908, 12.246], [9.007, 2.304, 11.957], [9.799, 6.903, 18.176], [4.711, 2.423, 15.737], [7.441, 5.51, 15.045], [9.634, 8.679, 20.141], [4.412, 5.082, 20.16]]}, "structure_after_r2SCAN": {"cell_angstrom": [10.5, 10.5, 29.0], "elements": "Si Si Si O Si O Si O O O O Si Si Si Si O O Si O Si Si O O Si O Si O O Si O O Si O Si O Si Si O Si Si Si O O O O O O O O Si O O O O Si O O O O O O O O O O O O O O O O O O Hf Hf O O O O O O O O O Hf O O O O O O O O Hf O O O Hf O Hf O O Hf O Hf Hf Hf O O O Hf O O Hf Hf O O Hf O O Hf Hf O O O Hf Hf O O Hf Hf O Hf O O O O Hf Hf O O Hf O O Zr Po O O Zr Zr O Po Po O O Zr O O O O O Po O O O O O O", "tags": "101111000111011101011101101001101000010001110000010101001001000001010111211112112111222122212111221211221122222222112222112121111211212112121221111111111111111111111111", "positions_angstrom": [[1.2, 7.642, 13.72], [4.583, 10.281, 6.067], [4.545, 6.249, 10.453], [7.157, 0.296, 11.604], [10.239, 8.874, 11.72], [8.436, 3.846, 9.989], [7.96, 3.932, 8.453], [3.571, 0.845, 5.309], [2.392, 4.998, 7.571], [4.438, 0.468, 11.904], [5.702, 6.975, 9.572], [8.347, 6.516, 11.714], [2.43, 1.911, 5.826], [5.899, 1.106, 12.246], [4.858, 3.13, 10.368], [2.915, 0.737, 9.812], [4.439, 0.126, 7.67], [1.779, 1.074, 14.116], [9.932, 1.533, 7.325], [9.339, 3.795, 11.362], [8.638, 0.89, 11.284], [6.555, 1.293, 16.359], [4.771, 2.489, 8.848], [3.074, 1.204, 11.371], [5.008, 4.691, 10.282], [3.667, 1.329, 8.472], [3.128, 6.413, 9.651], [2.744, 3.464, 5.398], [8.448, 7.494, 6.624], [0.5, 10.691, 14.589], [4.094, 6.469, 11.971], [3.612, 7.319, 6.354], [9.188, 7.777, 12.302], [7.721, 10.218, 5.885], [0.664, 5.128, 5.705], [2.115, 6.365, 8.402], [6.062, 6.389, 8.092], [0.433, 3.882, 11.306], [2.249, 4.91, 5.946], [8.604, 1.15, 8.179], [9.87, 1.815, 5.721], [3.445, 2.801, 11.153], [-0.092, 8.613, 10.142], [8.688, 6.588, 10.112], [9.361, 3.34, 5.384], [0.924, 1.578, 5.257], [7.606, 2.42, 7.994], [9.434, 7.773, 7.902], [8.337, 8.736, 5.583], [9.914, 7.304, 9.327], [4.711, 6.505, 7.232], [5.964, 2.522, 11.397], [7.852, 10.403, 7.498], [10.438, 7.802, 14.698], [9.651, 4.77, 6.128], [9.295, 4.494, 7.7], [0.668, 6.321, 9.103], [6.132, 10.405, 5.54], [3.072, 6.178, 5.298], [8.753, 5.041, 12.245], [4.128, 8.732, 5.768], [7.008, 7.414, 7.318], [8.808, 6.131, 5.793], [6.715, 4.896, 8.082], [2.352, 7.602, 7.364], [1.124, 8.755, 12.516], [8.712, 0.802, 5.142], [9.656, 10.358, 12.002], [2.51, 1.845, 7.453], [8.958, 0.873, 9.712], [6.805, 6.768, 12.123], [1.883, 1.175, 12.452], [8.462, 2.036, 23.418], [2.742, 7.46, 19.419], [8.03, 10.718, 19.45], [7.1, 8.763, 19.639], [7.059, 5.417, 19.347], [8.431, 3.787, 21.463], [1.659, 3.529, 17.565], [9.627, 3.685, 17.869], [0.777, 9.022, 23.491], [7.092, 2.166, 19.466], [4.691, 5.784, 15.987], [4.226, 3.803, 17.831], [4.586, 5.524, 21.948], [8.465, 9.029, 23.427], [8.429, 10.776, 21.471], [4.039, 0.776, 17.464], [5.706, 3.778, 21.651], [3.216, 2.029, 23.43], [8.434, 7.287, 21.462], [4.33, 1.994, 19.788], [0.461, 7.281, 21.662], [5.516, 5.47, 17.962], [1.448, 0.326, 17.78], [6.948, 7.2, 17.567], [3.217, 9.02, 23.418], [7.175, 7.278, 23.044], [6.766, 3.75, 17.263], [9.842, 5.533, 21.949], [9.768, 5.453, 15.937], [9.583, 5.502, 19.804], [7.17, 3.782, 23.044], [3.182, 7.258, 21.47], [8.303, 7.137, 19.31], [2.91, 0.361, 19.274], [9.842, 9.028, 21.961], [3.176, 10.781, 21.473], [3.177, 3.769, 21.464], [3.215, 5.516, 23.424], [9.842, 2.03, 21.956], [0.775, 2.031, 23.486], [0.772, 5.53, 23.482], [7.173, 10.78, 23.052], [5.677, 8.771, 18.169], [2.03, 5.641, 16.279], [0.454, 3.78, 21.665], [1.926, 10.776, 23.061], [6.026, 9.026, 23.475], [0.455, 10.778, 21.678], [8.313, 3.801, 19.368], [3.248, 7.255, 16.178], [6.021, 5.529, 23.473], [9.425, 0.463, 18.067], [8.462, 5.537, 23.415], [0.376, 5.312, 17.533], [5.573, 2.072, 18.11], [9.6, 2.119, 19.91], [9.249, 9.263, 16.381], [1.925, 7.272, 23.055], [0.204, 9.209, 18.066], [1.812, 5.648, 19.198], [4.585, 2.03, 21.954], [1.871, 7.977, 17.51], [6.023, 2.035, 23.477], [1.795, 2.069, 19.664], [3.084, 4.492, 13.816], [4.593, 9.024, 21.951], [2.9, 3.876, 19.361], [5.701, 10.779, 21.667], [4.262, 9.126, 19.683], [1.926, 3.776, 23.052], [5.707, 7.274, 21.653], [4.837, 8.953, 16.192], [2.999, 3.846, 15.724], [9.003, 10.497, 14.784], [0.994, 6.213, 12.951], [6.077, 1.147, 13.864], [8.838, 7.153, 15.754], [4.76, 0.408, 15.545], [8.851, 1.943, 15.344], [6.922, 2.98, 15.301], [6.033, 7.006, 14.024], [2.647, 7.798, 14.402], [6.331, 10.631, 18.361], [0.318, 2.009, 18.25], [1.763, 2.459, 14.931], [1.681, 9.154, 19.698], [3.119, 0.272, 14.527], [4.286, 7.174, 18.089], [7.351, 8.401, 14.628], [2.255, 4.972, 12.074], [8.866, 2.33, 11.982], [9.75, 7.218, 17.804], [4.69, 2.712, 15.511], [7.365, 5.785, 14.854], [9.553, 8.997, 19.754], [4.383, 5.368, 19.804]]}, "run_times": ["melt and quench of 2 cells with the learned potential PET-MAD, 64 runs (168 atoms): 2,238 to 5,325 s each on 4 vCPUs (AMD EPYC, Intel Xeon).", "r²SCAN relaxation, 127 runs (168 atoms): 553 to 5,381 s each on 16 vCPUs (AMD EPYC, Intel Xeon).", "HSE06 single point, 4 runs (168 atoms): 785 to 1,457 s each on 16 vCPUs (AMD EPYC, Intel Xeon)."]}